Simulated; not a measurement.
{"formula": "Ba3Rh2Ga4", "space_group": "C2/m", "property": "optical response and colour of a metal", "method": {"name": "r²SCAN", "program": "dft", "known_error": "In our tests on 21 metals, its reflectance near 633 nm missed the measured one by 4 percentage points in the median, but by 19 to 28 in copper, TiN and AuAl₂, and in an earlier test by 38 in VN."}, "notes": ["The spectrum is that of independent particles, without local fields or spin–orbit coupling. The free electrons' damping isn't calculated, but taken as 0.1 eV. The transitions between bands are smeared by 0.1 eV, and their lifetimes, which would smooth peaks and dips, are left out.", "A reflectance is a flat surface's at normal incidence, and the colour is that of its mirror reflection in daylight. They and ε are means over polarisations. The film is free-standing and has that mean ε, and the sunlight is AM1.5G. The sphere is far smaller than the wavelength, and a value for a range is a mean over photon energy.", "The lowest plasmon is taken as the first energy at which ε₁ rises through zero with an ε₂ under 2, or under 5 if that zero is sharp. The strongest peak of energy loss can lie far higher. Over 8 eV ε₁ often grazes zero, so the plasmon can be many eV wide, and another zero could have counted. Its energy hasn't been tested against measurement."], "structure": {"cell": {"a": 12.315, "b": 4.557, "c": 8.662, "beta": 103.36}, "sites": [["Ba", "2a", 0, 0, 0], ["Ba", "4i", 0.3948, 0, 0.3129], ["Rh", "4i", 0.2966, 0, 0.6373], ["Ga", "4i", 0.1362, 0, 0.3976], ["Ga", "4i", 0.2776, 0, 0.9174]], "relaxed_in": "r²SCAN", "starting_structure": "a calculated one from the Alexandria database"}, "values": {"unscreened_plasma_energy_of_free_electrons_eV": 2.62, "least_unscreened_plasma_energy_over_polarisations_eV": 1.88, "polarisation_of_plasmon_and_onset": "in the direction in which the crystal conducts best", "lowest_plasmon_eV": 10.97, "interband_onset_eV": null, "reflectance_percent": {"450 nm": 49, "550 nm": 49, "633 nm": 49, "650 nm": 49}, "permittivity_at_633_nm": {"ε1": -1.3, "ε2": 14}, "interband_ε2": {"0.5 eV": 62, "0.75 eV": 43, "1 eV": 29, "1.25 eV": 23, "1.5 eV": 19, "2 eV": 14, "3 eV": 7.5, "5 eV": 5.1}, "plasmonic_quality_−ε1/ε2_at_633_nm": 0.09, "colour_CIELAB": {"L*": 76, "a*": -1, "b*": 0, "C*": 1}, "sunlight_absorbed_by_an_opaque_piece_percent": 45, "daylight_through_a_10_nm_film_percent": 32, "width_of_hyperbolic_range_eV": 0.0, "absorption_of_a_small_sphere_in_water_um2_per_um3": {"400 to 700 nm": 22, "700 to 1350 nm": 7.2}, "mean_interband_ε2_from_800_to_2500_nm": 33}, "ground_state": {"method": "r²SCAN", "program": "dft", "energy_above_hull_meV_per_atom": 90, "magnetic_order": "none"}, "notes_on_the_results": {"notes": ["The free electrons' plasma energy is 2.62 eV (3.1 at 15° from c, 2.7 along b and 1.9 at 28° from a). The plasmon is given for light polarised in the direction in which the crystal conducts best. That polarisation's ε₁ first rises through zero at 6.27 eV, but with an ε₂ of 3.0 that is too damped to count as a plasmon. With such a loss a zero counts only if its width is under a fifth of its energy, and this one's width is 3.53 eV. The lowest zero that is sharp, or has little loss, is the plasmon at 10.97 eV.", "For light polarised in the direction in which the crystal conducts best, the ε₂ of the transitions between bands is already over 1 at 0.3 eV, the lowest energy that is looked at, so no onset is given. A clear window, in which it stays under 1 just above the plasmon, is looked for only where the plasmon lies under 5 eV.", "At 633 nm, by axis, ε is −6.3 + 18i along b, −1.6 + 13i at 27° from c and 4.0 + 11i at 40° from a. Depending on the polarisation, the reflectance runs from 38 to 60%, a contrast of 22 points.", "The absorption of a small sphere of it in water has no strong, clear peak between 0.5 and 5 eV, but rises to 82 μm² per μm³ by 5 eV. The sphere's plasmon needs ε₁ near −3.5 and a small ε₂.", "From 1.54 eV to 5.51 eV, ε₁ is negative for one polarisation and positive for another, and that is the widest of several such stretches. But to count as hyperbolic it has to be larger in size than ε₂ in both, and no such range is 0.05 eV wide. Within that stretch it comes nearest at 3.24 eV, where ε is −3.7 + 6.9i along b and 3.8 + 7.6i nearly perpendicular to the bc plane."]}, "run_times": {"this_property": ["r²SCAN single point with independent-particle optics (9 atoms, 288 k-points, 144-point k-mesh for the optics, 150 bands, k·p interpolation between the k-points): 47 s on 16 vCPUs (AMD EPYC)."]}}